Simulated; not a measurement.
{"material": "amorphous Mg₀.₉Y₀.₁O₁.₀₅ on 4H-SiC", "family": "amorphous insulators on GaN and silicon carbide", "design": {"channel": "4H-SiC", "host": "Mg", "guest": "Y", "share": 0.1, "nitrogen": 0}, "what": "one cell of amorphous Mg₀.₉Y₀.₁O₁.₀₅", "formula": "Mg56Y6O65", "method": "Quenched from the melt with the learned potential PET-MAD, which also gave the vibrations, and relaxed with its cell in r²SCAN (our DFT code). The gap with vibrations is from one snapshot, so its difference from the gap at rest is noisy. A gap is at Γ. It passes over one filled level for every 20 anions, and up to as many empty ones that are spread over fewer than ten atoms. The optical permittivity is from r²SCAN in VASP.", "check_against_measurements": {"summary": "Barriers for holes were compared with 18 photoemission values from three groups, mostly of simple oxides on GaN. A change of insulator within one group's values was 0.63 eV off, against 1.03 eV for predicting no change, but among the metal oxides alone it was hardly better than predicting no change. Barriers for electrons failed the same check (1.6 eV off, no better than no change), and oxynitrides, the interface's own dipole and the other properties are unchecked.", "properties": {"barrier for holes": {"bar": "missed, with an error in a change of 0.63 eV, where 0.5 was allowed and predicting no change gives 1.03", "least_change_taken_as_resolved": "0.65 eV"}}, "failed": {"barrier for electrons": "an error in a change of 1.63 eV, against a bar of 0.50 and 1.60 for predicting no change"}}, "known_limit": "Against 12 measured cases on GaN and SiC, ten of this method's conduction edges were within about 0.8 eV, as often high as low. MgO's was about 3 eV too low, and that of an oxide of Al and Ti 1.5 eV too high. So a change in the barrier for electrons between insulators was no better than predicting none.", "caveats": ["By our own rule, a cell is partly crystallised if its cations' strongest Bragg peak is over half a perfect crystal's. Glassy ones have 0.15 to 0.4 of it, and some lie between.", "The hybrid's gaps of these glasses can miss those of real films by about 2 eV either way. Silica's is 9.9 eV against a measured 8.9 (Afanas'ev and Stesmans, 2000), and MgO's barriers on GaN are 2.3 eV for holes and 0.1 for electrons, against a measured 1.2 and 2.8 (Supardan and colleagues, 2019)."], "quench_ps": 14.1, "partly_crystallised": false, "density_g_cm3": 3.245, "optical_permittivity_zz": 3.053, "gap_ev": {"r2scan": 3.517, "hse06": 4.453, "dielectric_dependent_pbe0": 5.909, "dielectric_dependent_pbe0_with_vibrations": 5.747}, "cations": {"Mg": {"anions_around": 4.429, "median_bond_angstrom": 2.014}, "Y": {"anions_around": 6.5, "median_bond_angstrom": 2.328}}, "largest_force_left_ev_angstrom": 0.036, "structure_from_learned_potential": {"lattice_angstrom": [[11.466, 0.0, 0.0], [0.0, 11.466, 0.0], [0.0, 0.0, 11.466]], "sites_fractional": [["Mg", 0.4421, 0.7163, 0.4035], ["O", 0.3739, 0.1039, 0.7338], ["O", 0.1306, 0.4111, 0.7331], ["Mg", 0.9883, 0.4682, 0.6469], ["Mg", 0.0958, 0.3936, 0.4111], ["Mg", 0.2698, 0.8988, 0.4329], ["O", 0.5414, 0.0046, 0.8954], ["Mg", 0.2466, 0.7328, 0.2339], ["Y", 0.5563, 0.9501, 0.347], ["O", 0.9528, 0.7744, 0.4707], ["O", 0.227, 0.7294, 0.8153], ["O", 0.2981, 0.7429, 0.4938], ["Mg", 0.9713, 0.7167, 0.6425], ["O", 0.2137, 0.9041, 0.2661], ["Mg", 0.1709, 0.085, 0.9735], ["O", 0.4566, 0.2658, 0.9726], ["Mg", 0.9021, 0.206, 0.8114], ["O", 0.8406, 0.0432, 0.2137], ["O", 0.2543, 0.1764, 0.2886], ["Y", 0.2766, 0.3876, 0.6047], ["O", 0.1296, 0.2608, 0.5213], ["Mg", 0.62, 0.562, 0.9701], ["Mg", 0.3454, 0.6823, 0.93], ["O", 0.8943, 0.0758, 0.9345], ["O", 0.408, 0.8648, 0.728], ["O", 0.7571, 0.6568, 0.9278], ["O", 0.2377, 0.7353, 0.061], ["Y", 0.1423, 0.5263, 0.1223], ["Mg", 0.6262, 0.2868, 0.9526], ["Mg", 0.3564, 0.2422, 0.8398], ["O", 0.8814, 0.3309, 0.6778], ["O", 0.7198, 0.433, 0.3578], ["Mg", 0.5946, 0.8819, 0.0891], ["Mg", 0.4153, 0.1996, 0.3482], ["Mg", 0.3619, 0.863, 0.0921], ["O", 0.8495, 0.2679, 0.198], ["Mg", 0.7168, 0.0561, 0.9335], ["Mg", 0.3872, 0.3911, 0.0803], ["Mg", 0.1789, 0.1067, 0.718], ["O", 0.0725, 0.1116, 0.1162], ["Mg", 0.3131, 0.0358, 0.217], ["Y", 0.896, 0.5092, 0.9132], ["O", 0.9406, 0.4627, 0.465], ["Mg", 0.582, 0.3406, 0.3474], ["Mg", 0.8598, 0.6208, 0.465], ["Mg", 0.1822, 0.1206, 0.4385], ["O", 0.4824, 0.9912, 0.1707], ["O", 0.0667, 0.3817, 0.2464], ["Mg", 0.6602, 0.5898, 0.3105], ["O", 0.9442, 0.8443, 0.1983], ["Mg", 0.0167, 0.9379, 0.5358], ["O", 0.5171, 0.8367, 0.5005], ["Mg", 0.3552, 0.978, 0.854], ["O", 0.6311, 0.5988, 0.1394], ["O", 0.4158, 0.7688, 0.2435], ["O", 0.9994, 0.1058, 0.7043], ["O", 0.123, 0.6402, 0.2976], ["Mg", 0.1729, 0.5777, 0.7583], ["O", 0.55, 0.6171, 0.7098], ["Mg", 0.556, 0.1103, 0.7626], ["O", 0.6532, 0.1561, 0.0546], ["Mg", 0.0604, 0.9767, 0.2373], ["O", 0.7406, 0.8922, 0.0042], ["O", 0.6076, 0.161, 0.3452], ["O", 0.6935, 0.4304, 0.889], ["Mg", 0.7135, 0.16, 0.2056], ["Mg", 0.4621, 0.6359, 0.1386], ["O", 0.0297, 0.045, 0.3934], ["Mg", 0.5903, 0.5409, 0.5521], ["Mg", 0.3761, 0.4563, 0.3376], ["O", 0.1762, 0.9752, 0.8374], ["O", 0.704, 0.8236, 0.7397], ["Mg", 0.1944, 0.859, 0.7087], ["O", 0.699, 0.1941, 0.8153], ["O", 0.091, 0.5602, 0.9271], ["O", 0.9538, 0.3218, 0.9356], ["O", 0.1939, 0.2085, 0.859], ["O", 0.3181, 0.0228, 0.0308], ["O", 0.384, 0.03, 0.4139], ["O", 0.4457, 0.5391, 0.9583], ["O", 0.329, 0.5383, 0.1868], ["O", 0.5117, 0.5639, 0.3979], ["O", 0.2142, 0.3629, 0.051], ["Mg", 0.6787, 0.8268, 0.5626], ["Mg", 0.4555, 0.4959, 0.786], ["O", 0.6503, 0.3838, 0.5922], ["Mg", 0.3981, 0.7094, 0.6492], ["Mg", 0.1596, 0.2567, 0.1753], ["Mg", 0.5195, 0.274, 0.5944], ["Y", 0.8835, 0.4446, 0.2518], ["O", 0.3285, 0.5538, 0.6864], ["O", 0.5702, 0.1079, 0.5961], ["Mg", 0.7231, 0.3495, 0.7405], ["Mg", 0.7192, 0.6472, 0.7253], ["Y", 0.7958, 0.7105, 0.118], ["O", 0.2398, 0.4739, 0.4407], ["O", 0.1981, 0.9849, 0.5672], ["O", 0.9224, 0.5557, 0.0991], ["O", 0.8435, 0.2066, 0.4675], ["Mg", 0.5529, 0.8412, 0.8289], ["O", 0.9666, 0.8391, 0.9388], ["Mg", 0.812, 0.808, 0.8724], ["Mg", 0.1228, 0.3566, 0.8968], ["Mg", 0.9281, 0.2007, 0.0587], ["Mg", 0.7971, 0.367, 0.5029], ["O", 0.4307, 0.3232, 0.4642], ["O", 0.8838, 0.5911, 0.7289], ["Mg", 0.1766, 0.6277, 0.4684], ["O", 0.0194, 0.8628, 0.69], ["Mg", 0.8139, 0.9035, 0.3095], ["O", 0.8312, 0.6393, 0.2992], ["Mg", 0.9727, 0.2152, 0.5813], ["Mg", 0.1095, 0.7449, 0.9414], ["Mg", 0.7034, 0.1125, 0.4896], ["Mg", 0.8954, 0.951, 0.0626], ["O", 0.4564, 0.3352, 0.2328], ["O", 0.7306, 0.9501, 0.4508], ["O", 0.4789, 0.7838, 0.9899], ["O", 0.4321, 0.3395, 0.7243], ["O", 0.6746, 0.8315, 0.2349], ["Mg", 0.9142, 0.1545, 0.3223], ["O", 0.7188, 0.6565, 0.544], ["Mg", 0.4268, 0.9958, 0.5948], ["O", 0.0892, 0.6071, 0.6092], ["Mg", 0.9853, 0.7269, 0.3086], ["Mg", 0.9998, 0.9703, 0.8194], ["Mg", 0.4848, 0.1073, 0.0389]]}, "structure_after_r2scan": {"lattice_angstrom": [[11.495, 0.114, 0.081], [0.114, 11.719, 0.114], [0.081, 0.114, 11.151]], "sites_fractional": [["Mg", 0.4448, 0.7289, 0.4107], ["O", 0.3662, 0.1059, 0.7373], ["O", 0.126, 0.412, 0.7307], ["Mg", 0.9887, 0.4729, 0.6397], ["Mg", 0.0987, 0.3945, 0.4073], ["Mg", 0.2758, 0.9025, 0.4365], ["O", 0.5442, 0.0086, 0.8872], ["Mg", 0.2396, 0.7401, 0.2326], ["Y", 0.5649, 0.9641, 0.3486], ["O", 0.92, 0.7763, 0.4698], ["O", 0.2457, 0.7198, 0.8048], ["O", 0.2983, 0.7475, 0.5044], ["Mg", 0.9727, 0.7266, 0.6315], ["O", 0.2153, 0.9091, 0.2676], ["Mg", 0.1691, 0.0767, 0.9773], ["O", 0.457, 0.2556, 0.9728], ["Mg", 0.8968, 0.2021, 0.8115], ["O", 0.8478, 0.037, 0.2221], ["O", 0.2639, 0.1861, 0.2765], ["Y", 0.2767, 0.3775, 0.6052], ["O", 0.1347, 0.2596, 0.5186], ["Mg", 0.6186, 0.5632, 0.9748], ["Mg", 0.3544, 0.6781, 0.9423], ["O", 0.8934, 0.0703, 0.9355], ["O", 0.4051, 0.8702, 0.7245], ["O", 0.7581, 0.6518, 0.9204], ["O", 0.233, 0.7398, 0.0572], ["Y", 0.1418, 0.5295, 0.1177], ["Mg", 0.6262, 0.2839, 0.9624], ["Mg", 0.3457, 0.2388, 0.8489], ["O", 0.8824, 0.3343, 0.682], ["O", 0.7177, 0.439, 0.3625], ["Mg", 0.5926, 0.8577, 0.1001], ["Mg", 0.4227, 0.2074, 0.3389], ["Mg", 0.3625, 0.8616, 0.0927], ["O", 0.8489, 0.2638, 0.2013], ["Mg", 0.7136, 0.0513, 0.9316], ["Mg", 0.388, 0.3949, 0.0707], ["Mg", 0.1835, 0.1012, 0.7187], ["O", 0.0743, 0.1157, 0.12], ["Mg", 0.3173, 0.0373, 0.2193], ["Y", 0.8936, 0.5071, 0.9063], ["O", 0.9413, 0.4553, 0.4642], ["Mg", 0.5907, 0.3434, 0.3347], ["Mg", 0.8519, 0.6138, 0.4801], ["Mg", 0.1941, 0.1251, 0.4324], ["O", 0.4859, 0.9806, 0.17], ["O", 0.0687, 0.3843, 0.2397], ["Mg", 0.6696, 0.6074, 0.3287], ["O", 0.9487, 0.8395, 0.2015], ["Mg", 0.0247, 0.9755, 0.5592], ["O", 0.5146, 0.8537, 0.4959], ["Mg", 0.3583, 0.9772, 0.8563], ["O", 0.6351, 0.6092, 0.1452], ["O", 0.4093, 0.7648, 0.2422], ["O", 0.9983, 0.0988, 0.6942], ["O", 0.1262, 0.6426, 0.3024], ["Mg", 0.1745, 0.5741, 0.7551], ["O", 0.541, 0.6147, 0.7083], ["Mg", 0.5463, 0.13, 0.7679], ["O", 0.6547, 0.148, 0.058], ["Mg", 0.058, 0.9763, 0.2407], ["O", 0.7362, 0.8863, 0.0059], ["O", 0.6099, 0.1663, 0.3443], ["O", 0.6942, 0.4276, 0.9], ["Mg", 0.7211, 0.1539, 0.2076], ["Mg", 0.4683, 0.616, 0.1877], ["O", 0.0386, 0.0531, 0.3977], ["Mg", 0.5734, 0.5376, 0.5459], ["Mg", 0.3737, 0.4512, 0.3357], ["O", 0.1756, 0.9673, 0.8429], ["O", 0.701, 0.8178, 0.7319], ["Mg", 0.2067, 0.86, 0.7057], ["O", 0.7004, 0.1968, 0.8163], ["O", 0.0832, 0.5723, 0.9181], ["O", 0.9491, 0.318, 0.9355], ["O", 0.183, 0.2011, 0.86], ["O", 0.3207, 0.0231, 0.0309], ["O", 0.3815, 0.0401, 0.4085], ["O", 0.4482, 0.5313, 0.9556], ["O", 0.3238, 0.5328, 0.1819], ["O", 0.5006, 0.5726, 0.3803], ["O", 0.2157, 0.3693, 0.0367], ["Mg", 0.6775, 0.8259, 0.553], ["Mg", 0.455, 0.4868, 0.7842], ["O", 0.6472, 0.3904, 0.5987], ["Mg", 0.3821, 0.7035, 0.6703], ["Mg", 0.161, 0.2609, 0.1647], ["Mg", 0.524, 0.2797, 0.5904], ["Y", 0.8816, 0.4403, 0.2516], ["O", 0.3287, 0.5399, 0.6766], ["O", 0.5669, 0.1165, 0.5976], ["Mg", 0.723, 0.3516, 0.7471], ["Mg", 0.7073, 0.6477, 0.7176], ["Y", 0.8045, 0.705, 0.1196], ["O", 0.2392, 0.4697, 0.4411], ["O", 0.2056, 0.9918, 0.5715], ["O", 0.919, 0.5474, 0.0927], ["O", 0.8435, 0.2092, 0.4725], ["Mg", 0.5515, 0.8491, 0.8231], ["O", 0.9609, 0.8332, 0.9366], ["Mg", 0.8065, 0.8038, 0.8693], ["Mg", 0.115, 0.3477, 0.893], ["Mg", 0.9281, 0.1952, 0.0597], ["Mg", 0.7954, 0.3676, 0.5077], ["O", 0.435, 0.3287, 0.4585], ["O", 0.8692, 0.5936, 0.6938], ["Mg", 0.1901, 0.6241, 0.4719], ["O", 0.031, 0.8615, 0.6887], ["Mg", 0.8229, 0.8937, 0.3274], ["O", 0.8419, 0.6294, 0.3008], ["Mg", 0.9771, 0.2254, 0.5808], ["Mg", 0.1126, 0.7473, 0.9297], ["Mg", 0.706, 0.1163, 0.4966], ["Mg", 0.8881, 0.9437, 0.0664], ["O", 0.4668, 0.345, 0.2222], ["O", 0.7314, 0.9594, 0.4578], ["O", 0.4779, 0.7904, 0.9801], ["O", 0.4327, 0.3297, 0.7289], ["O", 0.681, 0.8248, 0.2509], ["Mg", 0.9172, 0.1528, 0.3262], ["O", 0.6915, 0.6556, 0.5148], ["Mg", 0.429, 0.002, 0.5967], ["O", 0.0873, 0.6114, 0.6063], ["Mg", 0.9844, 0.7217, 0.3188], ["Mg", 0.0005, 0.965, 0.8222], ["Mg", 0.4899, 0.0975, 0.0377]]}, "run_times": ["r²SCAN and HSE06 on the channel's crystal in our DFT code (8 atoms): 8 s on 16 vCPUs (Intel Xeon).", "melt, quench and vibrations of the glass with PET-MAD, 6 runs (127 atoms): 1,212 to 2,663 s each on 4 vCPUs (AMD EPYC, Intel Xeon).", "r²SCAN relaxation of the glass in our DFT code, 6 runs (127 atoms): 217 to 821 s each on 16 vCPUs (Intel Xeon).", "levels of the glass in our DFT code, once with HSE06 and twice with dielectric-dependent PBE0, 6 runs (127 atoms): 315 to 1,377 s each on 16 vCPUs (AMD EPYC, Intel Xeon).", "melt and quench of the insulator on the channel with PET-MAD, 10 runs (299 atoms): 959 to 2,283 s each on 16 vCPUs (AMD EPYC, Intel Xeon).", "r²SCAN relaxation of the stack in our DFT code, 10 runs (395 atoms): 210 to 557 s each on 16 vCPUs (AMD EPYC, Intel Xeon)."]}